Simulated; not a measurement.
{"material": "A free film of wurtzite (P6₃mc) AlN with (0001) faces, 6 layers of cations thick, in a 2×2 cell, at its crystal's own lattice, with 3 × (NH2⁻ added on the polarisation's positive face and H⁺ added on its negative one) in the cell", "series": ["A free film of wurtzite (P6₃mc) AlN with (0001) faces, 6 layers of cations thick, in a 2×2 cell, at its crystal's own lattice. What changes is what cancels the polarisation's bound charge.", "A free film of wurtzite (P6₃mc) AlN with (0001) faces, 6 layers of cations thick, in a 2×2 cell, at its crystal's own lattice, with n × (NH2⁻ added on the polarisation's positive face and H⁺ added on its negative one) in the cell. What changes is the number n.", "A free film of a compound in the phase wurtzite (P6₃mc) with (0001) faces, 6 layers of cations thick, in a 2×2 cell, at its crystal's own lattice, with 3 × (NH2⁻ added on the polarisation's positive face and H⁺ added on its negative one) in the cell. What changes is the compound."], "method": "Plane-wave PAW DFT in VASP 6.6.1, with static nuclei and a 600 eV cutoff, on a neutral periodic film of Al24N27H9 with 14 Å of vacuum and a dipole correction. It was cut from the crystal's r²SCAN+rVV10 structure (indexed on a cell of 3.102, 3.102 and 4.970 Å at 90.0°, 90.0° and 120.0°), with a face of 6.203 × 6.203 Å at 60.0°. Energies are on a 3×3 k-mesh. Levels are on a 2×2 one with Γ, which can miss a band's edge, and so are HSE06's energies, as differences from r²SCAN+rVV10's. One-shot HSE06 is HSE06's energy and levels on r²SCAN+rVV10's orbitals, without self-consistency. There is no vibrational energy, substrate or electrode. The learned potential PET-MAD, with an electrostatic term of ours, relaxed 1062 arrangements of a face on 1 cut of the crystal, with the inside held, and then 30 whole films. It also relaxed 2 starts made from the forms that like films take at another thickness or strain, in a smaller cell or in a like compound. With steps from PET-MAD, r²SCAN+rVV10 relaxed 3 structures, and this is the lowest that keeps the phase. The others ended +0.04 and +0.09 eV from it. No larger cell was searched, and no other phase unless this film or a like one fell into it. Its cations were cut only as they can be in the face's smallest cell. Every atom was free, with no symmetry. The other functionals' values are single points on that structure and on its crystal's. By our own marks, a film keeps its phase if at most a twentieth of its middle layers' bonds break, as few are new, and as vectors they lie within 0.28 Å of the crystal's on average. A bond that moves by over 1.2 Å counts as broken.", "known_errors": ["We have no measured energy for this sort of ending.", "The crystals' ionisation energies in HSE06, one-shot or self-consistent, against 9 from photoemission on oxides and GaN: 7% off on average (our mark is 10%), and 3 are too large in size; the changes between them are 71% off (mark 50%), and 24 of 27 go the right way. This missed our marks.", "A search with twice the effort, from another seed, found a lower form, by over 0.02 J/m², in 3 of 34 films with an ending or moved ions that keep their phase. The largest gain was 0.09 J/m², or 8% of their mean surface energy.", "The records give the forms so found, but a film with no such start may have missed as much.", "With hydrogen on the faces, the levels depend on which of several nearly tied arrangements is lowest. In 33 of our first 94 watered films with several forms, those within 0.1 eV of each other differed by over 0.5 eV in the vacuum's step, and by up to 1.9 eV, or 30% of an ionisation energy.", "In PBEsol, Quantum ESPRESSO's energies for each area differ from VASP's by 1.1% on average, in 82 of our bare films.", "On average over the 39 of our bare AlN films that had both, one-shot HSE06 differs from self-consistent HSE06 by 0.2% in the energy for each area, +0.12 eV (+1.9%) in the ionisation energy and +0.01 eV (+0.3%) in the gap."], "doubts": ["Some of these results are doubtful; see the notes after them."], "thickness_at_the_crystal's_density_nm": 1.49, "r²SCAN+rVV10_phase": "Of the 48 bonds that its middle has as cut, it has broken 0, and it has made 0 new. As vectors they lie 0.03 Å from the crystal's. The coordination there is 4.0. So it keeps its phase.", "energies": {"about": "The film's energy over that of its crystal and the gases, for the area of its two faces, so it's their mean. The cell takes up 3 NH3, as free molecules at 0 K.", "surface_energy_J_per_m2": {"r²SCAN+rVV10": 0.663, "r²SCAN": 0.577, "PBEsol": 0.548, "LDA": 0.443, "one-shot HSE06": 0.618, "HSE06": 0.614, "spread_as_percent_of_the_main_value": 33}, "the_compound's_usual_phase": "wurtzite (P6₃mc)", "the_film's_energy_over_that_phase's_crystal_and_the_gases_meV_per_cation": {"r²SCAN+rVV10": 115.0, "r²SCAN": 100.1, "PBEsol": 95.1, "LDA": 76.7, "one-shot HSE06": 107.1, "HSE06": 106.4}, "energy_of_the_change_from_the_bare_film_eV": {"for": "each pair of charges", "r²SCAN+rVV10": -4.63, "r²SCAN": -4.512, "PBEsol": -4.248, "LDA": -4.532, "methods_agree_on_the_sign": "yes"}}, "r²SCAN+rVV10_stress": {"about": "The film's stress beyond its crystal's, as the mean of its two faces. It's positive where a face would shrink, and x is along the cell's first axis.", "surface_stress_N_per_m": {"xx": 0.77, "yy": 1.45, "xy": 0.58}}, "r²SCAN+rVV10_polarisation": {"the_crystal's_bound_charge_by_formal_charges": "2.84 e on each face of the cell (136 μC/cm²), positive on the top", "opposite_charge_of_the_moved_ions_e": 3, "cations'_mean_shift_against_the_anions_along_x_y_and_the_normal_A": {"in_the_crystal": [0.0, 0.0, 0.588], "in_the_film's_middle": [0.0, 0.0, 0.616]}, "about_that_shift": "The film's is the crystal's, plus the mean change in each middle cation's offset from the centre of the 5 anions that are its nearest in the unstrained crystal.", "that_shift_in_the_middle_along_the_crystal's_as_percent_of_it": 105}, "levels_eV": {"the_top's_vacuum_over_the_bottom's": {"r²SCAN+rVV10": 1.54, "r²SCAN": 1.56, "PBEsol": 1.48, "LDA": 1.46, "HSE06": 1.59}, "about_the_edges": "Against the vacuum beside each face. The film's own edges are its last filled and first empty levels, wherever in the film they lie. The crystal's edges are those of the bulk, placed by the mean potential at the middle layers' cations, so they leave out surface states and confinement.", "the_film's_own_edges": {"r²SCAN+rVV10": {"top": {"ionisation_energy": 4.9, "electron_affinity": 2.34}, "bottom": {"ionisation_energy": 3.34, "electron_affinity": 0.78}, "gap": 2.56}, "one-shot HSE06": {"top": {"ionisation_energy": 5.57, "electron_affinity": 2.37}, "bottom": {"ionisation_energy": 4.01, "electron_affinity": 0.82}, "gap": 3.2}, "HSE06": {"top": {"ionisation_energy": 5.51, "electron_affinity": 2.39}, "bottom": {"ionisation_energy": 3.91, "electron_affinity": 0.8}, "gap": 3.11}}, "the_crystal's_edges": {"r²SCAN+rVV10": {"top": {"ionisation_energy": 5.82, "electron_affinity": 0.9}, "bottom": {"ionisation_energy": 4.26, "electron_affinity": -0.65}, "gap": 4.91}, "one-shot HSE06": {"top": {"ionisation_energy": 6.38, "electron_affinity": 0.78}, "bottom": {"ionisation_energy": 4.82, "electron_affinity": -0.78}, "gap": 5.6}, "HSE06": {"top": {"ionisation_energy": 6.33, "electron_affinity": 0.69}, "bottom": {"ionisation_energy": 4.73, "electron_affinity": -0.91}, "gap": 5.64}}}, "r²SCAN+rVV10_structure": {"about": "Coordinations are Hoppe's effective ones, with their weighted bond lengths. An anion's charge is Bader's, with its hydrogens'. A face's anions are those down to 1.2 Å under its outer layer of cations.", "space_group_within_0.05_A": "P1", "its_cut_leaves_two_like_faces": false, "the_crystal": {"coordination": 4.0, "bond_A": 1.888, "bader_charge_e": 2.42, "anions": ["8 N on 4 cations at 1.89 Å, -2.42 e"]}, "layers_of_cations_from_the_top": {"coordination": [3.9, 4.0, 4.0, 4.0, 4.0, 3.9], "bond_A": [1.902, 1.891, 1.89, 1.89, 1.891, 1.876], "bader_charge_e": [2.41, 2.41, 2.41, 2.41, 2.41, 2.41]}, "spacings_between_them_A": [2.498, 2.496, 2.496, 2.496, 2.5], "their_changes_from_the_crystal's_percent": [0.5, 0.4, 0.4, 0.4, 0.6], "each_face's_anions_and_any_foreign_ones_inside": {"top": ["4 N on 4 cations at 1.90 Å, -2.40 e", "2 NH2 on 1 cation at 1.84 Å, -0.81 e", "1 NH2 on 2 cations at 2.04 Å, -0.83 e"], "bottom": ["1 N on 3 cations at 1.81 Å, -2.36 e", "3 NH on 3 cations at 1.90 Å, -1.63 e"]}, "cell_A": [[6.203, 0.0, 0.0], [3.102, 5.372, 0.0], [0.0, 0.0, 30.8]], "fractional_positions": {"H": "0.6820 0.1624 0.7726; 0.7289 0.5045 0.7603; 0.7293 0.7718 0.7595; 0.0189 0.9883 0.7575; 0.3976 0.3011 0.7547; 0.3148 0.8413 0.7462; 0.1673 0.6675 0.2274; 0.1673 0.1639 0.2274; 0.6640 0.6673 0.2274", "N": "0.5783 0.2119 0.7453; 0.7594 0.6217 0.7418; 0.1410 0.9282 0.7324; 0.3088 0.3447 0.6685; 0.8305 0.3237 0.6646; 0.8304 0.8447 0.6646; 0.3575 0.8204 0.6612; 0.6585 0.1701 0.5840; 0.1657 0.6668 0.5837; 0.1657 0.1661 0.5837; 0.6740 0.6623 0.5828; 0.3336 0.8325 0.5029; 0.8327 0.3313 0.5025; 0.8327 0.8346 0.5025; 0.3317 0.3335 0.5023; 0.6660 0.6663 0.4218; 0.1664 0.1656 0.4217; 0.1664 0.6667 0.4217; 0.6658 0.1664 0.4209; 0.8343 0.3344 0.3404; 0.8343 0.8299 0.3404; 0.3298 0.3344 0.3404; 0.3330 0.8328 0.3404; 0.6662 0.1662 0.2613; 0.1661 0.6662 0.2606; 0.1661 0.1665 0.2606; 0.6665 0.6661 0.2606", "Al": "0.6487 0.1752 0.6866; 0.1595 0.6941 0.6843; 0.1595 0.1445 0.6842; 0.6864 0.6562 0.6835; 0.3254 0.3366 0.6054; 0.8317 0.8366 0.6036; 0.8317 0.3304 0.6036; 0.3409 0.8289 0.6016; 0.6633 0.1677 0.5228; 0.1658 0.6658 0.5226; 0.1658 0.1670 0.5226; 0.6691 0.6647 0.5221; 0.3329 0.8328 0.4419; 0.8325 0.3319 0.4414; 0.8325 0.8343 0.4414; 0.3333 0.3327 0.4413; 0.6680 0.6653 0.3609; 0.1653 0.1679 0.3608; 0.1653 0.6654 0.3608; 0.6661 0.1663 0.3594; 0.3330 0.8329 0.2801; 0.8267 0.3267 0.2791; 0.8267 0.8453 0.2791; 0.3453 0.3267 0.2791"}}, "notes_on_the_results": {"doubts": ["The bare film that its change counts from is only metastable, 0.69 J/m² over one that has left the phase, in r²SCAN+rVV10."]}, "run_times": ["a crystal's r²SCAN+rVV10 relaxation in VASP, with steps from PET-MAD (4 atoms): 162 s on 8 vCPUs (AMD EPYC).", "a search of the faces with the learned potential PET-MAD, 5 runs (12 to 60 atoms): 251 to 740 s each on 16 vCPUs (AMD EPYC, Intel Xeon).", "a film's r²SCAN+rVV10 relaxation in VASP, with steps from PET-MAD, 3 runs (60 atoms): 485 to 698 s each on 32 vCPUs (AMD EPYC).", "relaxations with the learned potential PET-MAD, 2 runs (60 atoms): 32 to 46 s each on 8 vCPUs (AMD EPYC).", "a film's single points in VASP, in r²SCAN+rVV10, r²SCAN, PBEsol and the LDA, with Bader's charges by critic2 (60 atoms): 720 s on 32 vCPUs (AMD EPYC).", "a film's one-shot HSE06 single point in VASP, after one in r²SCAN+rVV10 (60 atoms): 310 s on 16 vCPUs (Intel Xeon).", "a film's HSE06 single point in VASP, after one in r²SCAN+rVV10 (60 atoms): 1,364 s on 32 vCPUs (AMD EPYC).", "a crystal's single points in VASP, in r²SCAN+rVV10, r²SCAN, PBEsol and the LDA, with Bader's charges by critic2, 3 runs (4 to 16 atoms): 78 to 229 s each on 8 vCPUs (AMD EPYC).", "a crystal's one-shot HSE06 single point in VASP, after one in r²SCAN+rVV10, 2 runs (4 to 16 atoms): 73 to 93 s each on 8 vCPUs (AMD EPYC).", "a crystal's HSE06 single point in VASP, after one in r²SCAN+rVV10 (16 atoms): 180 s on 32 vCPUs (AMD EPYC).", "a crystal's HSE06 single point in VASP, after one in r²SCAN+rVV10 (4 atoms): 232 s on 16 vCPUs (AMD EPYC).", "a film's r²SCAN+rVV10 relaxation in VASP, with steps from PET-MAD, 2 runs (12 atoms): 295 to 1,958 s each on 8 vCPUs (AMD EPYC).", "a film's single points in VASP, in r²SCAN+rVV10, r²SCAN, PBEsol and the LDA, with Bader's charges by critic2 (12 atoms): 979 s on 8 vCPUs (AMD EPYC).", "a film's r²SCAN+rVV10 single point in VASP, as a triplet (12 atoms): 852 s on 8 vCPUs (AMD EPYC).", "a molecule's r²SCAN+rVV10 relaxation in VASP, and its single points in the other functionals (4 atoms): 344 s on 16 vCPUs (Intel Xeon)."]}